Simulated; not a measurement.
{"formula": "La5NiRe3O16", "space_group": "P-1", "property": "refractive index and optical absorption", "method": {"name": "r²SCAN+U by independent particles, moved to HSE06's gap, without excitons, local fields, phonons or spin–orbit coupling", "program": "dft", "known_error": "We have no test on magnets, and in our tests on 54 other crystals with direct gaps over 1.2 eV, it missed the refractive index measured below the gap by 3% on average."}, "notes": ["Spin–orbit coupling, which is left out, may change the gap and this spectrum.", "The onsets share the error of HSE06's gap. In our tests on 44 magnetic insulators of 3d metals, HSE06 missed the measured gap, mostly an edge of absorption, by 0.7 eV on average, and was usually too wide.", "Coordinates of k are in the reciprocal axes of the conventional cell.", "The remaining notes are on the crystal's structure and ground state.", "The magnetic orders were compared without spin–orbit coupling, which is strong on Re, and can change which is lowest.", "r²SCAN+U can choose the wrong magnetic order, or give one to a crystal that really has none."], "caution": "Some of these results are doubtful; see the notes after them.", "structure": {"cell": {"a": 5.635, "b": 5.637, "c": 10.166, "alpha": 93.51, "beta": 93.25, "gamma": 90.83}, "sites": [["La", "1a", 0, 0, 0], ["La", "2i", 0.033, 0.5051, 0.7032], ["La", "2i", 0.4868, 0.9745, 0.3038], ["Ni", "1h", 0.5, 0.5, 0.5], ["Re", "1b", 0, 0, 0.5], ["Re", "2i", 0.444, 0.4436, 0.1048], ["O", "2i", 0.0696, 0.0725, 0.6851], ["O", "2i", 0.1846, 0.286, 0.4663], ["O", "2i", 0.2251, 0.2208, 0.1752], ["O", "2i", 0.2285, 0.6953, 0.134], ["O", "2i", 0.3012, 0.8073, 0.4987], ["O", "2i", 0.2973, 0.7641, 0.8654], ["O", "2i", 0.3104, 0.3046, 0.9348], ["O", "2i", 0.4571, 0.4559, 0.6986]], "relaxed_in": "r²SCAN+U (U = 2.4 eV on Ni)", "starting_structure": "a measured one from the Crystallography Open Database"}, "values": {"refractive_index_at_long_wavelengths": 2.41, "electronic_permittivity": 5.79, "refractive_index_at_589_nm": 2.63, "refractive_index_at_589_nm_by_polarisation": {"at 52° from b": 2.0, "at 40° from c": 2.88, "at 38° from b": 2.92}, "birefringence_at_long_wavelengths": 0.247, "birefringence_at_589_nm": 0.92, "abbe_number": null, "onset_of_direct_absorption_at_1_per_μm_eV": 1.61, "onset_above_band_gap_eV": 0.17, "onset_of_direct_absorption_at_10_per_μm_eV": 2.14, "direct_absorption_at_589_nm_per_μm": 6.2, "efficiency_of_an_ideal_solar_cell_0.5_μm_thick_by_direct_absorption_percent": 26.3}, "ground_state": {"method": "r²SCAN+U", "program": "dft", "energy_above_hull_meV_per_atom": 16, "magnetic_order": "ferrimagnetic"}, "notes_on_the_results": {"notes": ["Every transition is moved up by 1.04 eV, which makes the least direct gap 1.46 eV, as in HSE06. The band gap in HSE06 is 1.44 eV, and without a phonon or the flip of a spin nothing is absorbed between the two.", "The transition across r²SCAN+U's least direct gap, at the zone-boundary point k = (0.5, 0.5, −0.5), is forbidden or nearly so: its Kane energy 2|p|²/m is under 0.01 eV. No transition at that point up to 3.0 eV higher has a mean Kane energy of 1 eV.", "Some polarisation reaches 1 per μm at 1.54 eV, and at 1.88 eV all of them do, a spread of 0.35 eV. The first polarisation lies at 37° from c and the last at 34° from a, 90° apart. In between, the strongest absorption falls back to 2.0 per μm, at 1.74 eV.", "Up to 8 eV, the mean ε₂, smoothed, has peaks of 1.5 at 2.1 eV, 2.7 at 3.0 eV, 0.64 at 3.6 eV and 6.6 at 5.3 eV.", "Light of 589 nm lies above the direct gap, so the index there is the real part of a complex one, which we haven't tested and which can change fast with the wavelength. The mean index doesn't rise from 656 nm to 486, where it is 2.73 and 2.60, so it has no Abbe number.", "Sunlight (AM1.5G) offers 31.4 mA/cm² above the band gap of 1.44 eV, of which a film 500 nm thick on a mirror, with no reflection at its front, absorbs 25.3. With only the radiative loss of a perfect absorber with that gap, a film's efficiency would be 26.3%. That is as uncertain as the absorption near the edge.", "The shift exceeds the gap that it corrects, so the strength of the absorption near the edge is uncertain. Where that absorption is strong, the index is uncertain too, even at long wavelengths. In a magnet one shift for all transitions is crude, and those within an ion's own shell, which colour many such crystals, are missing. If p, d or f levels of Re form a band edge, spin–orbit coupling mixes them, which can brighten a weak or forbidden transition, though not one that parity forbids, and can shrink the spread between polarisations. r²SCAN+U misplaces the f levels of La, so the transitions from or to them are unreliable.", "HSE06 can hold up moments and open a false gap in a compound of a 4d or 5d metal that is really a metal, as many ruthenates and molybdates are.", "The remaining notes are on the crystal's structure and ground state.", "The crystal has moments on Re, which has no U, and in our tests on such compounds the gap in r²SCAN+U was typically a third of HSE06's."]}, "run_times": {"this_property": ["HSE06 single point with band energies (25 atoms, 24 k-points, bands at 9 k-points, spin-polarised): 2.0 min on 16 vCPUs (AMD EPYC).", "r²SCAN+U single point with independent-particle optics, 2 runs (25 atoms, 128 k-points, spin-polarised): 2.0 min (1 k-point for the optics, 109 empty bands) and 78 min (151 empty bands) on 16 vCPUs (AMD EPYC).", "Together these used 22 vCPU-hours."]}}